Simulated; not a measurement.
{"formula": "Ca2N", "space_group": "R-3m", "property": "the elastic constants, and the bulk, shear and Young's moduli", "method": {"name": "small strains, starting from the crystal as relaxed in r²SCAN+rVV10", "program": "our DFT code", "run_in": "r²SCAN+rVV10", "as_run": ["Our DFT code strained the relaxed crystal, in r²SCAN+rVV10."], "by_quantity": ["bulk modulus: r²SCAN+rVV10, Hill's mean"], "in_general": "The cell is strained slightly along each independent direction, its atoms are relaxed, and the elastic constants are read from the stresses, in the ground state's own method and magnetic order. The moduli are Hill's means for a dense polycrystal at 0 K. They say how a perfect crystal gives at first, and nothing of when it yields or breaks. Our DFT code, VASP or ABINIT gives the forces and stresses, and our own scripts fit the constants to them. Outside our DFT code they also relax the atoms, and they correct VASP's stress for its cutoff."}, "notes": ["Our DFT code strained the relaxed crystal, in r²SCAN+rVV10."], "caution": "Some of these results are doubtful; see the notes after them.", "values": {"bulk_modulus_in_GPa": 37, "shear_modulus_in_GPa": 16, "Young's_modulus_in_GPa": 43}, "structure": {"cell": {"a": 3.58, "c": 19.207}, "sites": [["Ca", "6c", 0, 0, 0.2685], ["N", "3a", 0, 0, 0]], "relaxed_in": "r²SCAN+rVV10", "starting_structure": "a measured one from the Crystallography Open Database"}, "notes_on_the_results": {"notes": ["Elastic constants in GPa (atoms relaxed under strains of about 2%, x along a and y in the plane of a and b): C₁₁ = 109, C₁₂ = 29.7, C₁₃ = 5.9, C₃₃ = 59.4, C₄₄ = 3.5, C₁₄ = −1.3.", "A polycrystal, by Hill's mean: bulk modulus 37.4 GPa, shear modulus 16.3 GPa, Young's modulus 42.6 GPa, Poisson's ratio 0.31. The crystal is so anisotropic that the mean is only a rough guide, since Reuss's and Voigt's bounds put the shear modulus between 7.6 and 25.0 GPa."]}, "run_times": {"this_calculation": ["Our DFT code, r²SCAN+rVV10 relaxation in a fixed cell for the elastic constants, 4 runs (3 atoms, 21×21×21 k-mesh): from 48 s (3 steps) to 72 s (4 steps) on 16 vCPUs (AMD EPYC), summing to 3.8 min."]}}